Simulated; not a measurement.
{"formula": "Zn3MnS4", "space_group": "P3m1", "property": "electric field gradients and quadrupole couplings", "method": {"name": "r²SCAN", "program": "dft", "known_error": "In our tests on 74 crystals, none a known magnet or with a U, 83 quadrupole couplings lay typically 10% from the measured ones, but small ones can be far off, and in four salts with nearly degenerate d orbitals Fe's Mössbauer splittings were mostly 1.6 to 3 times too large."}, "notes": ["The gradients are for atoms at rest. Vzz is the tensor's principal value of largest size. A coupling is the size of eQVzz/h, for the isotope's tabulated quadrupole moment Q (Stone, IAEA, INDC(NDS)-0833, 2021). A site's number counts its element's sites in the structure's order.", "The gradients are those of the magnetic state, whose order, uneven filling of the orbitals or slight distortion can give a site a gradient or an asymmetry that the structure's symmetry forbids. Where it makes a site's atoms differ, the largest is given. An NQR line leaves out the hyperfine field of that order, which would split it.", "The remaining notes are on the crystal's structure and ground state.", "r²SCAN can choose the wrong magnetic order, or give one to a crystal that really has none."], "caution": "Some of these results are doubtful; see the notes after them.", "structure": {"cell": {"a": 3.825, "c": 12.655}, "sites": [["Zn", "1a", 0, 0, 0], ["Zn", "1a", 0, 0, 0.4919], ["Zn", "1b", "1/3", "2/3", 0.2459], ["Mn", "1b", "1/3", "2/3", 0.745], ["S", "1a", 0, 0, 0.307], ["S", "1a", 0, 0, 0.8152], ["S", "1b", "1/3", "2/3", 0.0609], ["S", "1b", "1/3", "2/3", 0.5542]], "relaxed_in": "r²SCAN", "starting_structure": "a calculated one from the Materials Project"}, "values": {"sites": {"Zn1": {"Vzz_1e21_V_per_m2": 0.47, "asymmetry": 0.04, "isotope": "67Zn", "quadrupole_coupling_size_MHz": 1.39, "highest_NQR_line_MHz": 0.416}, "Zn2": {"Vzz_1e21_V_per_m2": -0.28, "asymmetry": 0.28, "isotope": "67Zn", "quadrupole_coupling_size_MHz": 0.819, "highest_NQR_line_MHz": 0.242}, "Zn3": {"Vzz_1e21_V_per_m2": 0.032, "asymmetry": 0.64, "isotope": "67Zn", "quadrupole_coupling_size_MHz": 0.095, "highest_NQR_line_MHz": 0.027}, "Mn": {"Vzz_1e21_V_per_m2": -0.56, "asymmetry": 0.88, "Vzz_axis": "at 27° to its shortest bond (to S)", "isotope": "55Mn", "quadrupole_coupling_size_MHz": 4.49, "highest_NQR_line_MHz": 1.21}, "S1": {"Vzz_1e21_V_per_m2": 0.08, "asymmetry": 0.84, "isotope": "33S", "quadrupole_coupling_size_MHz": 0.134, "highest_NQR_line_MHz": 0.074}, "S2": {"Vzz_1e21_V_per_m2": 3.11, "asymmetry": 0.07, "isotope": "33S", "quadrupole_coupling_size_MHz": 5.22, "highest_NQR_line_MHz": 2.61}, "S3": {"Vzz_1e21_V_per_m2": -0.034, "asymmetry": 0.71, "isotope": "33S", "quadrupole_coupling_size_MHz": 0.057, "highest_NQR_line_MHz": 0.031}, "S4": {"Vzz_1e21_V_per_m2": -2.27, "asymmetry": 0.03, "isotope": "33S", "quadrupole_coupling_size_MHz": 3.8, "highest_NQR_line_MHz": 1.9}}}, "ground_state": {"method": "r²SCAN", "program": "dft", "energy_above_hull_meV_per_atom": 10, "magnetic_order": "antiferromagnetic"}, "notes_on_the_results": {"notes": ["By Löwdin's projections, Mn's d orbitals hold 5.38 electrons, and dxy + dx²−y² − (dxz + dyz)/2 − dz² is −0.01, with z along the axis of Vzz. These counts move charge from anions to cations, so they compare only between sites with like neighbours, and to about 0.03 electron. A positive imbalance makes Vzz more positive, but uneven p orbitals, which aren't counted, often outweigh it.", "Where the asymmetry is near 1, Vzz's sign and axis say little.", "The remaining notes are on the crystal's structure and ground state.", "A non-collinear magnetic order, of which none was calculated, is likely to be lower.", "In its magnetic order, a distortion shifts atoms by up to 0.03 Å, which is averaged out in the structure that is given.", "Without a U, the gap in r²SCAN of a compound with moments on an open d shell can be several times too narrow."]}, "run_times": {"this_property": ["r²SCAN single point with electric field gradients (32 atoms, 72 k-points, spin-polarised): 51 s on 16 vCPUs (AMD EPYC).", "r²SCAN single point (32 atoms, 72 k-points, spin-polarised): 74 s on 16 vCPUs (AMD EPYC).", "Together these used 33 vCPU-minutes."]}}